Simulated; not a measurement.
{"formula": "BaAgSb", "space_group": "P6_3/mmc", "property": "phonon spectrum", "method": {"name": "harmonic phonons by finite displacements in r²SCAN+rVV10", "program": "The DFT code for the forces and phonopy 4.13 for the interpolation, with our own scripts for the force constants and sums", "known_error": "In our tests of r²SCAN on insulators without moments, the highest optical frequency at Γ, without any longitudinal shift, was typically 1.3% from the measured one (91 crystals) and the entropy at 298 K 1.2% (62), with nine in ten within about 6 and 4%, but one soft polar mode was 30% too low."}, "notes": ["The force constants are from frozen waves at 8 distinct wavevectors, on a superlattice that is at least 16 Å across.", "The band gap in r²SCAN+rVV10 is too small for Born charges, so the LO–TO splitting is left out near Γ, and the top of each band of modes may be too low. So may the highest frequency, and any gap between the bands may be too wide or not be real.", "The sums over the modes are given whether or not the crystal survives to each temperature, and leave out anharmonicity and thermal expansion.", "An instability between the calculated wavevectors could be missed, as could a weak one to a uniform strain.", "The Debye temperature is that of a Debye spectrum with the same mean frequency, and can lie far from the usual one, which rests on the sound waves.", "The dispersion's lines are in the reciprocal axes of the conventional cell, and run from Γ up to the wave that doubles the primitive cell. A point with * is interpolated, which is least sure for the lowest branches, and can make a real mode imaginary. Without the LO–TO splitting, its longitudinal modes may be too low at ζ = 0, and any interpolated point is less sure.", "The values leave out spin–orbit coupling.", "The remaining notes are on the crystal's structure and ground state.", "With spin–orbit coupling a gap in r²SCAN+rVV10 is usually too narrow, so it needn't be nearer the real one than the gap without."], "caution": "Some of these results are doubtful; see the notes after them.", "values": {"has_imaginary_modes": false, "highest_frequency_cm-1": 162, "optical_frequencies_at_gamma_cm-1": [58, 58, 60, 64, 69, 69, 86, 88, 88, 97, 118, 145, 145, 147, 147], "frequencies_at_zone_boundary_cm-1": {"A": [35, 35, 35, 35, 48, 48, 72, 72, 82, 82, 82, 82, 125, 125, 146, 146, 146, 146], "M": [41, 60, 62, 66, 68, 71, 71, 74, 80, 82, 88, 99, 104, 114, 142, 146, 153, 155], "L": [57, 57, 61, 61, 66, 66, 72, 72, 82, 82, 92, 92, 110, 110, 144, 144, 154, 154]}, "dispersion_cm-1": {"(ζ, 0, 0)": {"ζ = 0": [0, 0, 0, 58, 58, 60, 64, 69, 69, 86, 88, 88, 97, 118, 145, 145, 147, 147], "ζ = 1/8*": [20, 23, 39, 57, 60, 61, 64, 70, 76, 86, 87, 90, 95, 113, 147, 147, 149, 149], "ζ = 1/4*": [39, 42, 50, 63, 64, 72, 72, 73, 79, 83, 91, 91, 92, 106, 147, 150, 152, 153], "ζ = 3/8*": [44, 54, 56, 62, 67, 74, 76, 77, 77, 86, 90, 97, 100, 105, 146, 149, 152, 155], "ζ = 1/2": [41, 60, 62, 66, 68, 71, 71, 74, 80, 82, 88, 99, 104, 114, 142, 146, 153, 155]}, "(ζ, ζ, 0)": {"ζ = 0": [0, 0, 0, 58, 58, 60, 64, 69, 69, 86, 88, 88, 97, 118, 145, 145, 147, 147], "ζ = 1/6": [44, 47, 49, 62, 65, 73, 76, 78, 81, 82, 90, 91, 92, 105, 146, 146, 153, 158], "ζ = 1/4*": [47, 57, 62, 62, 67, 74, 77, 79, 82, 85, 87, 95, 106, 107, 138, 140, 159, 160], "ζ = 1/3": [51, 51, 68, 70, 72, 72, 76, 80, 80, 82, 92, 92, 112, 112, 133, 133, 161, 162], "ζ = 1/2": [41, 60, 62, 66, 68, 71, 71, 74, 80, 82, 88, 99, 104, 114, 142, 146, 153, 155]}, "(0, 0, ζ)": {"ζ = 0": [0, 0, 0, 58, 58, 60, 64, 69, 69, 86, 88, 88, 97, 118, 145, 145, 147, 147], "ζ = 1/8*": [9, 9, 15, 55, 55, 61, 63, 71, 71, 83, 87, 87, 100, 120, 145, 145, 147, 147], "ζ = 1/4*": [18, 18, 29, 50, 50, 60, 65, 75, 75, 79, 86, 86, 108, 125, 146, 146, 147, 147], "ζ = 3/8*": [27, 27, 39, 43, 43, 55, 68, 75, 79, 79, 84, 84, 118, 127, 146, 146, 147, 147], "ζ = 1/2": [35, 35, 35, 35, 48, 48, 72, 72, 82, 82, 82, 82, 125, 125, 146, 146, 146, 146]}}, "density_of_states": {"bin_width_cm-1": 10, "percent_of_modes": [0, 0, 1, 2, 6, 8, 14, 15, 15, 8, 7, 2, 0, 2, 10, 9, 1]}, "mean_frequency_cm-1": 92, "mean_frequency_by_element_cm-1": {"Ba": 81, "Ag": 89, "Sb": 105}, "debye_temperature_of_the_mean_frequency_K": 176, "widest_gap_cm-1": 6, "branch_groups": [{"branches": 14, "range_cm-1": [0, 127], "kinetic_energy_percent": {"Ba": 42, "Ag": 34, "Sb": 24}}, {"branches": 4, "range_cm-1": [133, 162], "kinetic_energy_percent": {"Sb": 67, "Ag": 29}}], "zero_point_energy_meV_per_atom": 17.0, "vibrational_free_energy_meV_per_atom": {"50 K": 15, "100 K": 7, "200 K": -24, "298 K": -68, "600 K": -246, "1000 K": -543}, "vibrational_entropy_J_per_K_mol_atoms": {"50 K": 9.1, "100 K": 21.9, "200 K": 37.7, "298 K": 47.4, "600 K": 64.7, "1000 K": 77.4}, "isochoric_heat_capacity_J_per_K_mol_atoms": {"50 K": 14.7, "100 K": 21.4, "200 K": 23.9, "298 K": 24.5, "600 K": 24.8, "1000 K": 24.9}, "isochoric_specific_heat_at_298_K_J_per_g_K": 0.2, "mean_on_site_force_constant_N_per_m": {"Ba": 57, "Ag": 58, "Sb": 92}, "rms_displacement_along_one_axis_at_298_K_Å": {"Ba": 0.104, "Ag": 0.117, "Sb": 0.101}, "rms_displacement_along_one_axis_at_0_K_Å": {"Ba": 0.041, "Ag": 0.045, "Sb": 0.04}, "rms_displacement_by_axis_at_298_K_Å": {"Ba": {"c": 0.102, "perpendicular to c": 0.105}, "Ag": {"c": 0.139, "perpendicular to c": 0.104}, "Sb": {"c": 0.125, "perpendicular to c": 0.086}}}, "structure": {"cell": {"a": 4.843, "c": 9.202}, "sites": [["Ba", "2a", 0, 0, 0], ["Ag", "2c", "1/3", "2/3", 0.25], ["Sb", "2d", "1/3", "2/3", 0.75]], "relaxed_in": "r²SCAN+rVV10", "starting_structure": "a calculated one from the Materials Project"}, "ground_state": {"method": "r²SCAN+rVV10", "program": "dft", "energy_above_hull_meV_per_atom": 0, "magnetic_order": "none"}, "notes_on_the_results": {"notes": ["With so small a gap the electrons are smeared by 0.15 eV, as a metal's are, which can put some of them across it.", "The zone's boundary is listed only where a wave doubles the cell. The softest mode there has 35% of its kinetic energy on Ba, 33% on Ag and 32% on Sb, and moves the atoms mostly perpendicular to c.", "The remaining notes are on the crystal's structure and ground state.", "In r²SCAN+rVV10, a gap as narrow as this crystal's is often half the real one, or less."]}, "run_times": {"this_property": ["r²SCAN+rVV10 single point (6 atoms, 648 k-points): 25 s on 4 vCPUs (AMD EPYC).", "r²SCAN+rVV10 single point, 26 runs: from 25 s (6 atoms, 648 k-points) to 4.1 min (36 atoms, 108 k-points) on 16 vCPUs (AMD EPYC), summing to 42 min.", "phonopy, phonon spectrum and thermal properties from given force constants (6 atoms): 2 s on 4 vCPUs (AMD EPYC).", "phonopy, phonon density of states from given force constants (6 atoms): 2 s on 4 vCPUs (AMD EPYC).", "phonopy, phonon dispersion from given force constants (6 atoms): 2 s on 4 vCPUs (AMD EPYC).", "Together these used 11 vCPU-hours."]}}